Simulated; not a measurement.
{"formula": "ZnSiO3", "space_group": "C2/c", "property": "infrared spectrum", "method": {"name": "r²SCAN, from the harmonic vibrations at Γ and the Born charges", "program": "dft", "known_error": "In our tests of r²SCAN on 200 measured infrared and Raman lines of 41 crystals, half of the frequencies were within 1.6% and nine in ten within 7%, soft ones worst, but no intensity was compared with a measurement."}, "notes": ["By symmetry, the optical modes are 14Ag + 16Bg, seen in Raman spectra alone; and 13Au + 14Bu, seen in infrared spectra alone.", "The lines are at their harmonic, transverse frequencies. Stability away from Γ wasn't calculated. Only some are described one by one, mostly the strongest. Intensities are areas, averaged over directions and for a mole of the formula as it's written. A relative one has the largest as 100, and is null where symmetry forbids the line. Brackets give the direction of the field that is absorbed. Only the main shares of the kinetic energy are given. A line with no motion named may still stretch bonds.", "The remaining notes are on the crystal's structure and ground state.", "The measured crystal that matches it was made under high pressure, and may be only metastable at normal pressure.", "The gap in r²SCAN is typically 20 to 30% too narrow, by our tests."], "caution": "Some of these results are doubtful; see the notes after them.", "values": {"infrared_active_lines": 27, "strongest_line_cm-1": 895, "its_intensity_km_per_mol": 730, "total_intensity_km_per_mol": 3458, "highest_polar_longitudinal_frequency_cm-1": 1125, "lines": [{"frequency_cm-1": 97, "symmetry": "Bg", "relative_intensity": null, "raman_active": true, "kinetic_energy": "Zn 83%"}, {"frequency_cm-1": 482, "symmetry": "Bu (⊥ b)", "relative_intensity": 52, "raman_active": false, "kinetic_energy": "O 76%, Si 21%"}, {"frequency_cm-1": 627, "symmetry": "Bu (⊥ b)", "relative_intensity": 17, "raman_active": false, "kinetic_energy": "O 53%, Si 44%"}, {"frequency_cm-1": 837, "symmetry": "Au (∥ b)", "relative_intensity": 28, "raman_active": false, "kinetic_energy": "O 78%, Si 21%", "motion": "stretches Si–O"}, {"frequency_cm-1": 895, "symmetry": "Bu (⊥ b)", "relative_intensity": 100, "raman_active": false, "kinetic_energy": "O 64%, Si 36%", "motion": "stretches Si–O"}, {"frequency_cm-1": 974, "symmetry": "Bu (⊥ b)", "relative_intensity": 17, "raman_active": false, "kinetic_energy": "O 65%, Si 34%", "motion": "stretches Si–O"}, {"frequency_cm-1": 999, "symmetry": "Au (∥ b)", "relative_intensity": 27, "raman_active": false, "kinetic_energy": "O 64%, Si 36%", "motion": "stretches Si–O"}, {"frequency_cm-1": 1011, "symmetry": "Bu (⊥ b)", "relative_intensity": 90, "raman_active": false, "kinetic_energy": "O 75%, Si 25%", "motion": "stretches Si–O"}, {"frequency_cm-1": 1060, "symmetry": "Au (∥ b)", "relative_intensity": 36, "raman_active": false, "kinetic_energy": "O 87%", "motion": "stretches Si–O"}, {"frequency_cm-1": 1067, "symmetry": "Bg", "relative_intensity": null, "raman_active": true, "kinetic_energy": "O 86%", "motion": "stretches Si–O"}], "all_absorbing_lines_cm-1": [105, 129, 141, 160, 195, 209, 232, 282, 290, 315, 338, 355, 420, 430, 471, 482, 487, 539, 555, 627, 776, 837, 895, 974, 999, 1011, 1060], "their_relative_intensities": [1, 0, 9, 2, 17, 10, 3, 4, 7, 1, 1, 3, 3, 6, 15, 52, 2, 5, 14, 17, 4, 28, 100, 17, 27, 90, 36]}, "structure": {"cell": {"a": 9.8, "b": 9.205, "c": 5.294, "beta": 111.73}, "sites": [["Zn", "4e", 0, 0.109, 0.25], ["Zn", "4e", 0, 0.7661, 0.25], ["Si", "8f", 0.1976, 0.4154, 0.2334], ["O", "8f", 0.1207, 0.2606, 0.1253], ["O", "8f", 0.1231, 0.0865, 0.644], ["O", "8f", 0.1448, 0.4735, 0.4737]], "relaxed_in": "r²SCAN", "starting_structure": "a measured one from the Crystallography Open Database"}, "ground_state": {"method": "r²SCAN", "program": "dft", "energy_above_hull_meV_per_atom": 28, "magnetic_order": "none"}, "notes_on_the_results": {"notes": ["The second strongest line, at 1011 cm⁻¹, is 90% as strong as the strongest, so a small error could make them change places.", "The Born charges, as means over directions and each element's atoms, are 2.20 for Zn, 3.35 for Si and −1.85 for O."]}, "run_times": {"this_property": ["r²SCAN DFPT Γ-point phonons, permittivity and Born charges with their ground state (20 atoms, 45 k-points, 96-point k-mesh for the field's response in a reduced basis): 3.5 min on 16 vCPUs (AMD EPYC)."]}}